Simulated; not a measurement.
{"material": "amorphous Sb₂₉Ge₂₈Si₆S₃₇", "family": "selector and phase-change alloys", "design": {"base": "S", "second": "Ge", "second_percent": 28, "third": "Si", "third_percent": 6, "fourth": "Sb", "fourth_percent": 29}, "nominal_atomic_percent": {"Ge": 28.0, "S": 37.0, "Sb": 29.0, "Si": 6.0}, "method": "One cell of this glass, which learned potentials quenched from the melt and DFT then relaxed. One cell's values scatter about the glass's. The melts were cooled under a load, which was chosen to bring six trial glasses near their measured densities. So fast a quench leaves more disorder than a real glass has, and the composition may really crystallise or unmix. VASP then calculated the cells in r²SCAN+rVV10 at one k-point, without spin. A cell counts as relaxed if no force is over 0.15 eV/Å. A learned potential proposes how the ions follow a strain or a field, and directions in which it slides are pinned. That can leave one cell's modulus a fifth too high. The moduli are Voigt's averages, an upper bound. Neighbours are counted within 0.4 Å of the sum of their covalent radii but not across four-membered rings, and their means are over the atoms. The mean bond length averages each kind of bond's median. The formation energy is from the elements' crystals and molecules, whose runs had their own cutoff and k-meshes, with no correction. The electrons' responses are plain r²SCAN's. The spectrum is of independent electrons on a finer mesh, with the empty bands raised by HSE06's shift. Tauc's line is fitted where α is 100,000 to 400,000 per cm. The index is at 1550 nm, from that spectrum alone. The index leaves out the defects' absorption, below the Tauc gap or under 0.25 eV in r²SCAN. A nearly gapless cell's index can be a fifth from the others'.", "check_against_measurements": {"summary": "Against measurements on chalcogenide films and glasses, this method's mean error, and its root-mean-square error in a change, were: density 3% low and 4% (32 cases, and 1 with no value); Young's modulus 14% low and 20% (32 cases); index 7% high and 11% (18 cases); dielectric constant κ 4% high and 24% (8 cases, and 2 with no value); Tauc gap 22% low and 29% (27 cases). Over amorphous materials of all sorts, they were 1% high and 2% for 50 bond lengths, and 1% high and 13% for 53 coordination numbers. Between like materials the Tauc gap did no better than predicting no change. There were too few cases to judge dielectric constant κ. No formation energy or thermal conductivity was compared.", "properties": {"density": {"bar": "met", "least_change_taken_as_resolved": "10%"}, "Young's modulus": {"bar": "missed, with an error in a change of 20%, against a bar of 13% and 44% for predicting no change", "least_change_taken_as_resolved": "22%"}, "refractive index": {"bar": "missed, with an error in a change of 11%, against a bar of 3.5% and 22% for predicting no change", "least_change_taken_as_resolved": "13%"}, "mean bond length": {"bar": "missed, with an error in a change of 2.7% among films, against a bar of 2% and 22% for predicting no change", "least_change_taken_as_resolved": "4%"}, "mean coordination number": {"bar": "missed, with an error in a change of 13% (15% among films), against a bar of 10% and 69% for predicting no change", "least_change_taken_as_resolved": "17%"}}, "failed": {"Tauc gap, between like materials": "an error in a change of 29%, against a bar of 9% and 24% for predicting no change"}}, "atoms_in_the_cell": {"Ge": 29, "S": 38, "Sb": 30, "Si": 6}, "density_g_per_cm3": 4.253, "youngs_modulus_gpa": 30.552, "mean_coordination": 2.99, "mean_bond_length_angstrom": 2.483, "formation_energy_ev_per_atom": -0.139, "bulk_modulus_gpa": 23.929, "shear_modulus_gpa": 11.867, "failures": [], "structure_from_the_learned_potential": {"cubic_cell_side_angstrom": 14.028, "positions_angstrom": {"Ge": [[6.248, 6.622, 1.33], [8.413, 13.974, 10.491], [9.953, 12.575, 6.95], [10.466, 5.701, 7.843], [7.857, 10.234, 4.963], [13.929, 7.386, 13.862], [2.592, 7.198, 7.057], [4.401, 4.238, 12.296], [8.343, 6.787, 8.379], [5.229, 3.223, 3.399], [8.933, 9.485, 1.461], [10.771, 3.693, 9.27], [5.496, 3.728, 7.173], [13.757, 10.052, 12.08], [5.441, 11.549, 1.186], [8.997, 3.914, 1.47], [12.645, 9.466, 0.167], [13.097, 12.775, 7.14], [2.969, 0.947, 11.529], [10.321, 8.633, 11.191], [1.713, 12.617, 1.662], [8.016, 8.102, 10.493], [9.162, 11.313, 3.112], [6.436, 9.104, 1.727], [6.269, 7.055, 11.844], [12.743, 2.394, 6.891], [3.068, 3.76, 6.711], [10.348, 2.177, 6.397], [4.808, 9.982, 6.434]], "S": [[13.008, 1.085, 2.821], [3.561, 2.893, 10.39], [6.408, 8.745, 4.009], [2.417, 5.592, 12.354], [6.467, 11.506, 6.182], [9.239, 2.297, 8.364], [12.671, 11.921, 11.392], [12.856, 2.871, 9.105], [5.668, 12.551, 3.136], [0.883, 0.401, 10.876], [1.874, 8.294, 0.545], [3.591, 11.171, 7.944], [0.392, 11.686, 8.579], [4.152, 5.848, 1.183], [10.597, 13.518, 1.119], [10.371, 0.464, 11.629], [0.122, 13.435, 0.152], [2.384, 0.715, 2.717], [11.922, 2.518, 13.825], [4.691, 8.407, 12.759], [1.318, 10.746, 5.294], [9.727, 0.317, 5.359], [7.313, 5.947, 13.493], [5.327, 5.605, 10.488], [1.937, 5.261, 7.958], [11.578, 6.815, 11.571], [9.043, 11.731, 10.426], [10.109, 2.567, 2.854], [11.471, 13.552, 8.413], [1.752, 11.065, 12.071], [3.676, 12.939, 0.202], [12.131, 7.205, 7.978], [5.394, 2.049, 1.446], [9.958, 4.011, 11.336], [8.389, 2.493, 13.826], [1.167, 8.586, 8.121], [2.596, 2.005, 13.51], [11.861, 11.294, 5.916]], "Sb": [[2.086, 7.323, 4.455], [2.293, 1.403, 7.695], [12.965, 5.858, 1.797], [13.471, 10.286, 2.479], [4.958, 7.872, 8.104], [4.275, 14.013, 6.195], [8.837, 9.25, 7.4], [9.703, 7.451, 2.978], [2.894, 4.455, 4.125], [4.628, 12.952, 10.896], [5.99, 2.652, 9.568], [13.911, 7.459, 11.154], [12.493, 7.905, 3.79], [7.926, 13.544, 2.301], [10.32, 4.689, 5.338], [6.468, 0.485, 12.428], [11.608, 12.333, 3.437], [10.322, 10.37, 13.314], [7.196, 10.45, 9.46], [10.356, 6.033, 0.573], [6.297, 1.895, 5.428], [11.389, 9.425, 8.779], [3.435, 9.913, 4.161], [5.972, 14.002, 8.563], [0.324, 0.645, 5.76], [13.24, 4.626, 5.475], [6.547, 6.105, 6.538], [7.535, 12.297, 13.775], [0.139, 3.337, 3.002], [7.236, 4.984, 3.192]], "Si": [[3.28, 7.011, 13.635], [0.451, 12.784, 12.195], [1.659, 10.518, 7.374], [10.146, 2.306, 12.613], [11.362, 1.398, 1.559], [3.608, 0.949, 1.048]]}}, "structure_relaxed_by_dft": {"cubic_cell_side_angstrom": 14.078, "positions_angstrom": {"Ge": [[6.208, 6.697, 1.395], [8.466, 0.022, 10.476], [9.969, 12.656, 6.927], [10.441, 5.698, 7.881], [7.875, 10.402, 4.964], [13.97, 7.398, 13.795], [2.573, 7.227, 7.058], [4.378, 4.184, 12.385], [8.322, 6.815, 8.359], [5.299, 3.183, 3.425], [8.991, 9.482, 1.534], [10.757, 3.709, 9.309], [5.503, 3.693, 7.259], [13.779, 10.108, 12.11], [5.619, 11.644, 1.291], [8.986, 3.989, 1.42], [12.683, 9.461, 0.179], [13.129, 12.859, 7.183], [2.991, 0.879, 11.606], [10.312, 8.547, 11.249], [1.765, 12.611, 1.713], [8.018, 8.077, 10.501], [9.274, 11.418, 3.082], [6.474, 9.172, 1.787], [6.3, 7.036, 11.883], [12.758, 2.449, 6.928], [3.085, 3.776, 6.724], [10.38, 2.211, 6.404], [4.798, 10.018, 6.498]], "S": [[13.069, 1.246, 2.744], [3.598, 2.819, 10.453], [6.478, 8.811, 4.083], [2.413, 5.597, 12.363], [6.485, 11.541, 6.327], [9.238, 2.314, 8.358], [12.692, 11.996, 11.445], [12.846, 2.88, 9.17], [5.846, 12.533, 3.253], [0.868, 0.419, 10.964], [1.858, 8.364, 0.387], [3.562, 11.145, 8.053], [0.361, 11.724, 8.586], [4.126, 5.902, 1.14], [10.651, 13.688, 1.118], [10.409, 0.491, 11.753], [0.139, 13.399, 0.181], [2.477, 0.625, 2.769], [11.873, 2.693, 13.848], [4.714, 8.418, 12.752], [1.43, 10.976, 5.261], [9.847, 0.337, 5.323], [7.342, 6.058, 13.624], [5.369, 5.529, 10.584], [1.945, 5.287, 7.983], [11.59, 6.714, 11.547], [9.044, 11.77, 10.539], [10.11, 2.666, 2.839], [11.47, 13.556, 8.465], [1.735, 11.118, 12.062], [3.765, 12.864, 0.277], [12.113, 7.223, 7.946], [5.492, 1.957, 1.474], [9.807, 4.01, 11.324], [8.347, 2.556, 13.845], [1.057, 8.643, 7.958], [2.673, 1.888, 13.622], [11.902, 11.361, 5.93]], "Sb": [[2.254, 7.289, 4.423], [2.267, 1.413, 7.686], [12.999, 5.837, 1.69], [13.582, 10.223, 2.505], [4.918, 7.912, 8.157], [4.274, 14.077, 6.206], [8.891, 9.292, 7.406], [9.751, 7.477, 3.13], [2.975, 4.439, 4.113], [4.659, 12.957, 10.953], [6.045, 2.598, 9.658], [13.885, 7.518, 11.069], [12.603, 7.824, 3.774], [8.156, 13.696, 2.237], [10.299, 4.709, 5.336], [6.526, 0.473, 12.463], [11.789, 12.315, 3.484], [10.337, 10.308, 13.367], [7.265, 10.475, 9.482], [10.358, 6.162, 0.623], [6.35, 1.885, 5.507], [11.408, 9.427, 8.849], [3.485, 9.963, 4.175], [5.924, 13.991, 8.598], [0.276, 0.679, 5.776], [13.198, 4.714, 5.519], [6.478, 6.108, 6.582], [7.633, 12.345, 13.808], [0.109, 3.461, 3.048], [7.269, 4.998, 3.21]], "Si": [[3.278, 7.039, 13.608], [0.436, 12.827, 12.245], [1.646, 10.594, 7.345], [10.112, 2.347, 12.641], [11.383, 1.549, 1.535], [3.709, 0.847, 1.105]]}}, "run_times": ["melt and quench on a learned NEP in LAMMPS, and an anneal on PET-MAD-S 1.6, 6 runs (97 to 103 atoms): 928 to 1,022 s each on 4 vCPUs (AMD EPYC).", "r²SCAN+rVV10 relaxation in VASP, 6 runs (97 to 103 atoms): 400 to 1,308 s each on 16 vCPUs (AMD EPYC, Intel Xeon).", "r²SCAN response to a field in VASP, 3 runs (97 to 103 atoms): 2,911 to 3,896 s each on 16 vCPUs (AMD EPYC).", "r²SCAN+rVV10 force constants in VASP, 3 runs (97 to 103 atoms): 381 to 916 s each on 16 vCPUs (AMD EPYC, Intel Xeon).", "r²SCAN+rVV10 elastic constants in VASP, 6 runs (97 to 103 atoms): 699 to 1,230 s each on 16 vCPUs (AMD EPYC, Intel Xeon).", "HSE06 levels in VASP, 4 runs (97 to 103 atoms): 148 to 244 s each on 16 vCPUs (AMD EPYC, Intel Xeon).", "r²SCAN optical spectrum in VASP, 4 runs (97 to 103 atoms): 322 to 1,210 s each on 16 vCPUs (AMD EPYC, Intel Xeon).", "r²SCAN response to a field in VASP, with no result: 151 s on 16 vCPUs (AMD EPYC)."]}